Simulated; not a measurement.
{"formula": "LiCaGaF6", "space_group": "P-31c", "property": "Seebeck coefficient against doping and temperature", "of": {"carriers": "holes"}, "method": {"name": "Boltzmann equation at a constant relaxation time, on r²SCAN's bands with spin–orbit coupling", "program": "The DFT code and BoltzTraP2 26.3.1", "known_error": "In our only tests with gaps over 1 eV in r²SCAN, on three oxides and TiCoSb, whose gaps reach 2.2 eV, it fell short of all 14 measured coefficients, typically by a third. Our checks add no k-points between the lines that a note describes, so a value can occasionally be off by several times what they show, above all where many bands cross near an edge, as in a supercell."}, "notes": ["Each mass is that of one parabolic band with as many holes and the same conductivity or Seebeck coefficient.", "The values without an axis are for grains of all orientations side by side.", "While one sign of carrier conducts, the coefficient depends on how the relaxation time changes with energy, and not on its length. The second set of values has scattering in proportion to the density of states, which in doped crystals missed measurements by more, nearly always falling short, and sometimes had the wrong sign.", "The highest power factor is sought among the dopings of 10¹⁷ to 10²¹ per cm³ that give the coefficient the carriers' own sign, and leave the Fermi level within 0.5 eV of the gap.", "Doping only moves the Fermi level in the static crystal's bands, which is crude at 10²¹ per cm³. Phonon drag and polarons are left out, and whether the crystal can be so doped or so heated isn't calculated.", "The remaining notes are on the crystal's structure and ground state.", "The gap of a halide in r²SCAN is typically 25 to 35% too narrow, by our tests."], "caution": "Some of these results are doubtful; see the notes after them.", "values": {"net_doping_per_cm3": [1e+18, 1e+19, 1e+20, 1e+21], "seebeck_coefficient_microvolt_per_K": {"300 K": [889, 691, 492, 297], "600 K": [957, 758, 560, 362], "900 K": [984, 786, 587, 389]}, "seebeck_coefficient_with_scattering_by_density_of_states_microvolt_per_K": {"300 K": [880, 682, 484, 290], "600 K": [964, 766, 567, 370], "900 K": [995, 796, 598, 400]}, "seebeck_coefficient_by_axis_microvolt_per_K": {"a": {"300 K": [910, 711, 513, 317], "600 K": [981, 782, 584, 386], "900 K": [1006, 807, 609, 410]}, "c": {"300 K": [null, null, null, null], "600 K": [null, null, null, null], "900 K": [null, null, null, null]}}, "conductivity_over_relaxation_time_1e18_per_ohm_m_s": {"300 K": [null, null, null, null], "600 K": [null, null, null, null], "900 K": [null, null, null, null]}, "conductivity_over_relaxation_time_by_axis_1e18_per_ohm_m_s": {"a": {"300 K": [0.00073, 0.0073, 0.073, 0.71], "600 K": [0.00068, 0.0068, 0.068, 0.68], "900 K": [0.00067, 0.0067, 0.067, 0.67]}, "c": {"300 K": [null, null, null, null], "600 K": [null, null, null, null], "900 K": [null, null, null, null]}}, "fermi_level_below_the_valence_band_top_eV": {"300 K": [-0.22, -0.16, -0.1, -0.04], "600 K": [-0.48, -0.36, -0.24, -0.12], "900 K": [-0.76, -0.58, -0.4, -0.22]}, "conductivity_mass_in_electron_masses": {"300 K": [null, null, null, null], "600 K": [null, null, null, null], "900 K": [null, null, null, null]}, "seebeck_mass_in_electron_masses": {"300 K": [21, 21, 21, 21], "600 K": [18, 18, 18, 18], "900 K": [15, 15, 15, 15]}, "highest_power_factor_over_relaxation_time_1e10_W_per_m_K2_s": {"300 K": null, "600 K": null, "900 K": null}, "doping_at_that_power_factor_per_cm3": {"300 K": null, "600 K": null, "900 K": null}, "seebeck_coefficient_at_that_power_factor_microvolt_per_K": {"300 K": null, "600 K": null, "900 K": null}, "gap_of_these_bands_eV": 7.68}, "structure": {"cell": {"a": 5.065, "c": 9.771}, "sites": [["Li", "2c", "1/3", "2/3", 0.25], ["Ca", "2b", 0, 0, 0], ["Ga", "2d", "2/3", "1/3", 0.25], ["F", "12i", 0.017, 0.3665, 0.6407]], "relaxed_in": "r²SCAN", "starting_structure": "a calculated one from the Materials Project"}, "ground_state": {"method": "r²SCAN", "program": "dft", "energy_above_hull_meV_per_atom": 0, "magnetic_order": "none"}, "notes_on_the_results": {"notes": ["The holes are so heavy that they may hop rather than move in bands, which the calculation assumes.", "The bands have a gap of 7.68 eV, against a gap of 7.68 eV without spin–orbit coupling.", "Within 0.3 eV of their top, the valence bands have maxima at a point near k = (0.23, 0.21, 0.03) (one valley), at L (one valley, 0.04 eV lower), at a point near k = (0.67, −0.33, 0.42) (2 valleys, 0.06 eV lower), at a point near k = (0.26, −0.13, 0.08) (one valley, 0.06 eV lower) and further off at other points. Here k is in the reciprocal axes of the conventional cell. Valleys with a barrier of under 15 meV between them count as one. Where two bands cross, the interpolation can make the crossing look like a valley.", "The sums count the calculated bands' states within 1.2 eV of the band edges, with BoltzTraP2's limit on the Fermi function's argument (fd._FD_XMAX) set to 60. For the second set, our script finds the mean squared velocity at each energy in bins of 0.005 meV, on up to eight randomly shifted k-meshes.", "BoltzTraP2 interpolated the bands from 175 k-points that symmetry leaves distinct, and misses further points near the edges by about 3 meV. The crystal's lattice planes lie up to 9.8 Å apart, so each k-point near a band edge was put on a line of 16 across the zone, at right angles to those planes. As a check, the sums were repeated with lines of half as many, and with a Fourier series that is smoother from one line to the next, each time with other random shifts. That changes the given tables of Seebeck coefficients and conductivities by 3% or less, with a coefficient's size taken as at least 86 μV/K and at most 500. Any that it changes by over 5%, or doesn't give, is null, as is an axis's coefficient wherever its conductivity is. So is any mass or power factor that rests on one, or itself changes by over 10%, or whose best doping isn't settled."]}, "run_times": {"this_property": ["r²SCAN+SOC single point with band energies, 2 runs (18 atoms, 48 k-points): 17 s (bands at 35 k-points) and 23 s (bands at 56 k-points) on 16 vCPUs (Intel Xeon).", "r²SCAN+SOC single point with band energies (18 atoms, 48 k-points, bands at 130 k-points): 94 s on 16 vCPUs (Intel Xeon).", "BoltzTraP2, band interpolation and Boltzmann transport, 3 runs (18 atoms, 24 bands): from 41 s (175 irreducible k-points) to 52 s (91 irreducible k-points) on 4 vCPUs (AMD EPYC), summing to 2.3 min.", "BoltzTraP2, band interpolation and search for valleys (18 atoms, 24 bands, 51 irreducible k-points): 2 s on 4 vCPUs (AMD EPYC).", "Together these used 45 vCPU-minutes."]}}